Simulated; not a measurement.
{"formula": "Cs2Pd3ScF12", "space_group": "R-3m", "property": "electric field gradients and quadrupole couplings", "method": {"name": "r²SCAN", "program": "dft", "known_error": "These runs use the DFT code's usual PAW data, as the ground state did."}, "notes": ["The gradients are for atoms at rest. Vzz is the tensor's principal value of largest size. A coupling is the size of eQVzz/h, for the isotope's tabulated quadrupole moment Q (Stone, IAEA, INDC(NDS)-0833, 2021). A site's number counts its element's sites in the structure's order.", "The gradients are those of the magnetic state, whose order, uneven filling of the orbitals or slight distortion can give a site a gradient or an asymmetry that the structure's symmetry forbids. Where it makes a site's atoms differ, the largest is given. An NQR line leaves out the hyperfine field of that order, which would split it.", "The remaining notes are on the crystal's structure and ground state.", "Without a U, r²SCAN can turn an insulating oxide or halide with moments into a metal.", "r²SCAN can give a metal moments that are too large, or that the real one lacks, and can choose the wrong order."], "caution": "Some of these results are doubtful; see the notes after them.", "values": {"sites": {"Cs": {"Vzz_1e21_V_per_m2": -1.16, "asymmetry": 0.0, "isotope": "133Cs", "quadrupole_coupling_size_MHz": 0.096, "highest_NQR_line_MHz": 0.021}, "Pd": {"Vzz_1e21_V_per_m2": null}, "Sc": {"Vzz_1e21_V_per_m2": 1.16, "asymmetry": 0.0, "Vzz_axis": "along c", "isotope": "45Sc", "quadrupole_coupling_size_MHz": 6.15, "highest_NQR_line_MHz": 1.32}, "F1": {"Vzz_1e21_V_per_m2": 7.07, "asymmetry": 0.3}, "F2": {"Vzz_1e21_V_per_m2": 14.0, "asymmetry": 0.57}}}, "structure": {"cell": {"a": 7.543, "c": 19.295}, "sites": [["Cs", "6c", 0, 0, 0.3723], ["Pd", "9d", 0.5, 0, 0.5], ["Sc", "3a", 0, 0, 0], ["F", "18h", 0.1284, 0.8716, 0.9428], ["F", "18h", 0.1335, 0.8665, 0.1962]], "relaxed_in": "r²SCAN", "starting_structure": "a calculated one from the Alexandria database"}, "ground_state": {"method": "r²SCAN", "program": "dft", "energy_above_hull_meV_per_atom": 29, "magnetic_order": "antiferromagnetic"}, "notes_on_the_results": {"notes": ["In 10²¹ V/m², Vzz comes out as −1.6 (asymmetry 0.17) at Pd. That isn't given as a value, since it's what is left of large parts that cancel, on which our codes have disagreed.", "At Cs, F1 and F2, a coarser mesh of k-points may change the gradient by up to a quarter, or by 0.04 × 10²¹ V/m² where it is small."]}, "run_times": {"this_property": ["r²SCAN single point with electric field gradients (36 atoms, 196 k-points, spin-polarised): 51 s on 16 vCPUs (Intel Xeon).", "r²SCAN single point with electric field gradients on a coarser k-mesh as a check (36 atoms, 108 k-points, spin-polarised): 73 s on 16 vCPUs (Intel Xeon).", "Together these used 33 vCPU-minutes."]}}